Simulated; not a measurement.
{"formula": "CaPt3Ga2", "space_group": "P6/mmm", "property": "surface energy and work function", "of": {"face": "(0 0 0 1)", "termination": "half a plane of CaGa2, with 3 Pt at 1.97 Å beneath it as cut"}, "method": {"name": "r²SCAN on a slab", "program": "dft"}, "notes": ["The cut leaves half of one plane on each side, and a face that ends in a whole plane can have very different values.", "The cut breaks 22.1 Ca–Pt (3.42 Å), 22.1 Pt–Ga (2.55 Å), 11.1 Ca–Ga (3.23 Å) and 3.7 Ca–Ca (3.94 Å) bonds per nm², for the two new faces together.", "The slab is bare and stoichiometric. A learned potential (PET-OMat) chose its cut and starting positions, from which r²SCAN relaxed it, with its middle held.", "The values leave out spin–orbit coupling."], "caution": "Some of these results are doubtful; see the notes after them.", "values": {"surface_energy_J_per_m2": null, "work_function_eV": null}, "structure": {"cell": {"a": 5.597, "c": 3.936}, "sites": [["Ca", "1a", 0, 0, 0], ["Pt", "3g", 0.5, 0, 0.5], ["Ga", "2c", "1/3", "2/3", 0]], "relaxed_in": "r²SCAN", "starting_structure": "a calculated one from the Open Quantum Materials Database", "slab": {"atoms": 48, "thickness_A": 15.7, "surface_cell": {"a": 5.6, "b": 9.69, "gamma": 90.0}}}, "ground_state": {"method": "r²SCAN", "program": "dft", "energy_above_hull_meV_per_atom": 0, "magnetic_order": "none"}, "notes_on_the_results": {"notes": ["More than 3.5 Å below the face, neighbouring atoms move 0.5 Å against each other as the slab relaxes, so it may no longer be a piece of this crystal. So its figures are unreliable, and none is given as a value."], "on_the_method": {"known_error": "None applies, since it gives no value."}}, "run_times": {"this_property": ["The learned potential PET-OMat, first guess at the structure, which DFT may not use (6 atoms): 10 s on 4 vCPUs (AMD EPYC).", "The learned potential PET-OMat, screening and relaxations of candidate slabs, 3 runs (at most 112 atoms): from 37 s (1 face) to 4.0 min (11 faces) on 16 vCPUs, summing to 5.8 min.", "r²SCAN relaxation in a fixed cell, 7 runs (cell with vacuum): from 20 s (18 atoms, 70 k-points, 5 steps) to 2.9 min (60 atoms, 16 k-points, 5 steps) on 16 vCPUs, summing to 7.5 min.", "r²SCAN single point, 10 runs: from 20 s (18 atoms, 140 k-points, cell with vacuum) to 2.6 min (48 atoms, 60 k-points, cell with vacuum) on 16 vCPUs, summing to 13 min.", "r²SCAN single point, 3 runs (6 atoms): from 17 s (1,700 k-points) to 1.7 min (1,920 k-points) on 4 vCPUs (Intel Xeon), summing to 3.0 min.", "Together these used 7.1 vCPU-hours.", "These runs were for 7 cuts of its faces together."]}}